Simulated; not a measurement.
{"formula": "CuZn2AlS4", "space_group": "I-42m", "property": "point defect", "of": {"defect": "S vacancy"}, "method": {"name": "DD-RSH-CAM supercell at one k-point, with the atoms held where r²SCAN left them after a search in PBEsol, and corrected for its size", "program": "VASP 6.6.1, with our DFT code for the band gap and the permittivities, and pydefect 0.10.1 for the correction", "known_error": "Seven anion vacancies' levels were 0.2 eV from measured ones on average."}, "notes": ["Only the nearest neighbours are listed, so longer bonds may be left out.", "The remaining notes are on the crystal's structure and ground state.", "r²SCAN puts Cu's and Ag's filled d levels too high, so such a compound's gap is typically 0.6 to 1.1 eV too narrow, and can close."], "caution": "Some of these results are doubtful; see the notes after them.", "values": {"host_band_gap_eV": 3.94, "stable_charges": [2, 0, -1, -2], "transition_levels": [{"charges": "+2/0", "above_valence_band_eV": 1.44, "below_conduction_band_eV": 2.5}, {"charges": "0/-1", "above_valence_band_eV": 3.1, "below_conduction_band_eV": 0.84}, {"charges": "-1/-2", "above_valence_band_eV": 3.68, "below_conduction_band_eV": 0.25}]}, "structure": {"cell": {"a": 5.343, "c": 10.63}, "sites": [["Cu", "2a", 0, 0, 0], ["Zn", "4d", 0, 0.5, 0.25], ["Al", "2b", 0, 0, 0.5], ["S", "8i", 0.2463, 0.2463, 0.3786]], "relaxed_in": "r²SCAN", "starting_structure": "a calculated one, made by putting other elements into a structure from the Materials Project or the Crystallography Open Database and relaxing it with the learned potential PET-OMat"}, "ground_state": {"method": "r²SCAN", "program": "our DFT code", "energy_above_hull_meV_per_atom": 1, "magnetic_order": "none"}, "notes_on_the_results": {"notes": ["Charges from +2 to −4 were calculated, in a supercell of 48 atoms whose images lie 10.0 Å apart. There, at one mean-value k-point, away from Γ, VASP relaxed 19 defect structures with PBEsol, and then, with r²SCAN, the best at each charge that the defect held. A relaxation stops, often at its first step in the second functional, once it is predicted to gain under 4 meV more in the first or 8 meV in the second, and that gain is counted. One that runs out of steps may have up to 50 meV left. The size correction (after Kumagai and Oba) uses a static permittivity of 8.3.", "VASP then ran DD-RSH-CAM on seven of the defect's structures and on the perfect cell, with the atoms held. Those are the states that were stable in r²SCAN or might become so, and the hybrid hasn't tested any other charge. The valence-band top is the perfect cell's highest level, moved by r²SCAN's step from its k-point to the true top, and the gap of 3.9 eV is DD-RSH-CAM's by our DFT code. DD-RSH-CAM's share of exact exchange falls from 100% at short range to 18% at long range, which is the inverse of the crystal's electronic permittivity, and is half way between at 0.4 Å. In our tests DD-RSH-CAM gives Cu₂O its measured gap, but makes those of CuCl, CuBr and CuI 0.5 to 0.8 eV too wide.", "As the Fermi level rises through the gap, the defect's charge goes from +2 to 0, then −1, then −2. (+2/0) lies 1.44 eV above the valence-band top and 2.50 eV below the conduction-band bottom. It takes more than one electron at once (negative U), and there the charge +1 lies 0.27 eV higher. (0/−1) lies 3.10 eV above the valence-band top and 0.84 eV below the conduction-band bottom. (−1/−2) lies 3.68 eV above the valence-band top and 0.25 eV below the conduction-band bottom.", "Counting from the valence-band top, the study from r²SCAN's energies, in HSE06's gap of 3.1 eV, has (+2/0) at 0.90 eV; (0/−1) at 2.36 eV; (−1/−2) at 2.93 eV. That puts (+2/0) 2.18 eV, (0/−1) 0.72 eV and (−1/−2) 0.16 eV below HSE06's conduction-band bottom.", "At a charge of +2, its nearest Al (at first 2.26 Å away) moves about 0.7 Å outwards, its nearest Cu (at first 2.31 Å away) moves about 0.55 Å outwards, and its 2 nearest Zn (at first 2.33 Å away) move about 0.6 Å outwards. At a charge of 0, one Cu atom nearby moves 1.0 Å towards the site, and then has 3 S at 2.60 to 2.73 Å, 1 Al at 2.70 Å and 2 Zn at 2.71 Å. At a charge of −1, with one unpaired electron and 63% of the atoms' spin on one Al, one Cu and two Zn, one Cu atom nearby moves 1.2 Å towards the site, and then has 1 Al at 2.47 Å, 2 Zn at 2.58 Å and 2 S at 2.66 Å. At a charge of −2, one Zn atom nearby moves 1.3 Å towards the site, and then has 1 Al at 2.46 Å, 2 S at 2.63 to 2.93 Å, 1 Cu at 2.64 Å and 1 Zn at 2.64 Å, while one other Zn atom moves 1.1 Å.", "That near the conduction-band bottom, and at so high a charge, (−1/−2) may not lie in the gap at all, given the error of the correction for the cell's size. Not every starting structure settled in the search for a distortion that traps an electron at a charge of +2, so a lower state at a charge of +1 may have been missed."]}, "run_times": {"this_property": ["Our DFT code, r²SCAN DFPT permittivity and Born charges with their ground state (8 atoms, 5×5×5 k-mesh, further k-points of its own for the field's response): 48 s on 4 vCPUs (Intel Xeon Platinum 8259CL).", "Our DFT code, RPA@r²SCAN dielectric matrix at one q-point with its ground state (8 atoms, 4 k-points, 633 empty bands, 150 eV screening cutoff): 10 s on 16 vCPUs (AMD EPYC).", "Our DFT code, DD-RSH-CAM single point (8 atoms, 75 k-points): 26 s on 16 vCPUs (Intel Xeon).", "Our DFT code, r²SCAN single point (8 atoms, 75 k-points): 4 s on 4 vCPUs (AMD EPYC).", "Our DFT code, HSE06 single point (8 atoms, 75 k-points): 24 s on 16 vCPUs (AMD EPYC).", "Our DFT code, r²SCAN single point with band energies (8 atoms, 147 k-points, bands at 4 k-points): 7 s on 4 vCPUs (AMD EPYC).", "Our DFT code, r²SCAN DFPT Γ-point phonons, permittivity and Born charges with their ground state (8 atoms, 5×5×5 k-mesh, further k-points of its own for the field's response): 45 s on 4 vCPUs (AMD EPYC 9R45).", "pydefect, finite-size charge corrections, 35 runs: 2 to 4 s each on 4 vCPUs (AMD EPYC), summing to 88 s.", "Its runs, timed or not, include those on the perfect crystal, and the semilocal search for the defect's structures."]}}